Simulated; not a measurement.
{"formula": "LaCuOSe", "space_group": "P4/nmm", "property": "electric field gradients and quadrupole couplings", "method": {"name": "r²SCAN", "program": "dft", "known_error": "In our tests on 74 crystals, 83 quadrupole couplings of various elements lay typically 10% from the measured ones, and within 25% four times in five, though small ones can be far off."}, "notes": ["The gradients are for atoms at rest. Vzz is the tensor's principal value of largest size. A coupling is the size of eQVzz/h, for the isotope's tabulated quadrupole moment Q (Stone, IAEA, INDC(NDS)-0833, 2021).", "The remaining notes are on the crystal's structure and ground state.", "r²SCAN puts Cu's and Ag's filled d levels too high, so such a compound's gap is typically 0.6 to 1.1 eV too narrow, and can close."], "values": {"sites": {"La": {"Vzz_1e21_V_per_m2": 7.69, "asymmetry": 0.0, "isotope": "139La", "quadrupole_coupling_size_MHz": 38.3, "highest_NQR_line_MHz": 8.2}, "Cu": {"Vzz_1e21_V_per_m2": 0.166, "asymmetry": 0.0, "Vzz_axis": "along c", "isotope": "63Cu", "quadrupole_coupling_size_MHz": 0.883, "highest_NQR_line_MHz": 0.442}, "O": {"Vzz_1e21_V_per_m2": 0.67, "asymmetry": 0.0, "isotope": "17O", "quadrupole_coupling_size_MHz": 0.412, "highest_NQR_line_MHz": 0.124}, "Se": {"Vzz_1e21_V_per_m2": -0.55, "asymmetry": 0.0}}}, "structure": {"origin_choice": 2, "cell": {"a": 4.057, "c": 8.819}, "sites": [["La", "2c", 0.25, 0.25, 0.3597], ["Cu", "2a", 0.75, 0.25, 0], ["O", "2b", 0.75, 0.25, 0.5], ["Se", "2c", 0.25, 0.25, 0.8331]], "relaxed_in": "r²SCAN", "starting_structure": "a measured one from the Crystallography Open Database"}, "ground_state": {"method": "r²SCAN", "program": "dft", "energy_above_hull_meV_per_atom": 0, "magnetic_order": "none"}, "notes_on_the_results": {"notes": ["By Löwdin's projections, Cu's d orbitals hold 9.84 electrons, and dxy + dx²−y² − (dxz + dyz)/2 − dz² is +0.01, with z along the axis of Vzz. These counts move charge from anions to cations, so they compare only between sites with like neighbours, and to about 0.03 electron. A positive imbalance makes Vzz more positive, but uneven p orbitals, which aren't counted, often outweigh it."]}, "run_times": {"this_property": ["r²SCAN single point with electric field gradients (8 atoms, 294 k-points): 11 s on 4 vCPUs (Intel Xeon).", "r²SCAN single point (8 atoms, 294 k-points): 13 s on 4 vCPUs (Intel Xeon).", "Together these used 96 vCPU-seconds."]}}